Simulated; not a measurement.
{"formula": "CsTl2MnCl5", "space_group": "I4/mcm", "property": "electric field gradients and quadrupole couplings", "method": {"name": "r²SCAN+U+rVV10 (U = 1.7 eV on Mn)", "program": "dft", "known_error": "In our tests on 74 crystals, none a known magnet or with a U, 83 quadrupole couplings lay typically 10% from the measured ones, but small ones can be far off, and in four salts with nearly degenerate d orbitals Fe's Mössbauer splittings were mostly 1.6 to 3 times too large."}, "notes": ["The gradients are for atoms at rest. Vzz is the tensor's principal value of largest size. A coupling is the size of eQVzz/h, for the isotope's tabulated quadrupole moment Q (Stone, IAEA, INDC(NDS)-0833, 2021). A site's number counts its element's sites in the structure's order.", "Spin–orbit coupling is left out, which can move the gradients at and beside Tl. In our tests it moved some heavy elements' by next to nothing, and Bi's in Bi₂Se₃ by over half.", "We haven't compared a gradient at Tl with measurement, so the known error doesn't cover it.", "The gradients are those of the magnetic state, whose order, uneven filling of the orbitals or slight distortion can give a site a gradient or an asymmetry that the structure's symmetry forbids. Where it makes a site's atoms differ, the largest is given. An NQR line leaves out the hyperfine field of that order, which would split it.", "The remaining notes are on the crystal's structure and ground state.", "In our tests on five chlorides and bromides, the gap in r²SCAN with a U was up to 1.5 eV too narrow.", "With spin–orbit coupling a gap in r²SCAN+U+rVV10 is usually too narrow, so it needn't be nearer the real one than the gap without.", "r²SCAN+U+rVV10 can choose the wrong magnetic order, or give one to a crystal that really has none."], "structure": {"cell": {"a": 8.507, "c": 14.667}, "sites": [["Cs", "4a", 0, 0, 0.25], ["Tl", "8h", 0.1601, 0.6601, 0], ["Mn", "4b", 0, 0.5, 0.25], ["Cl", "4c", 0, 0, 0], ["Cl", "16l", 0.1526, 0.6526, 0.3508]], "relaxed_in": "r²SCAN+U+rVV10 (U = 1.7 eV on Mn)", "starting_structure": "a calculated one from the Alexandria database"}, "values": {"sites": {"Cs": {"Vzz_1e21_V_per_m2": -1.7, "asymmetry": 0.0, "isotope": "133Cs", "quadrupole_coupling_size_MHz": 0.141, "highest_NQR_line_MHz": 0.03}, "Tl": {"Vzz_1e21_V_per_m2": -8.04, "asymmetry": 0.38}, "Mn": {"Vzz_1e21_V_per_m2": -1.87, "asymmetry": 0.0, "isotope": "55Mn", "quadrupole_coupling_size_MHz": 14.9, "highest_NQR_line_MHz": 4.48}, "Cl1": {"Vzz_1e21_V_per_m2": -3.37, "asymmetry": 0.0, "Vzz_axis": "along c", "isotope": "35Cl", "quadrupole_coupling_size_MHz": 6.66, "highest_NQR_line_MHz": 3.33}, "Cl2": {"Vzz_1e21_V_per_m2": 7.41, "asymmetry": 0.05, "Vzz_axis": "towards a neighbouring Mn", "isotope": "35Cl", "quadrupole_coupling_size_MHz": 14.6, "highest_NQR_line_MHz": 7.32}}}, "ground_state": {"method": "r²SCAN+U+rVV10", "program": "dft", "energy_above_hull_meV_per_atom": 27, "magnetic_order": "antiferromagnetic"}, "notes_on_the_results": {"notes": ["By Löwdin's projections, Cl1's p orbital along the axis of Vzz holds 1.87 electrons, and the two across it 1.80 each on average; Cl2's p orbital along the axis of Vzz holds 1.78 electrons, and the two across it 1.87 each on average. These counts move charge from anions to cations, so they compare only between sites with like neighbours, and to about 0.03 electron. In our tests an imbalance of under 0.2 electron followed the gradient poorly."]}, "run_times": {"this_property": ["r²SCAN+U+rVV10 single point with electric field gradients (18 atoms, 75 k-points, spin-polarised): 30 s on 16 vCPUs (AMD EPYC).", "r²SCAN+U+rVV10 single point (18 atoms, 75 k-points, spin-polarised): 38 s on 16 vCPUs (AMD EPYC).", "Together these used 18 vCPU-minutes."]}}